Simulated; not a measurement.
{"material": "amorphous SiO₂/largely crystalline HfO₂ with an oxide layer of 75% Y and 25% W", "family": "dipole layers between amorphous silica and largely crystalline hafnia", "design": {"dopant": "Y", "codopant": "W", "share": 25}, "added_cations_1e14_per_cm2": {"W": 1.81, "Y": 5.44}, "method": "Learned potentials made this structure. NEP89 quenched the two films, and PET-MAD relaxed them, and then, with every mass set to 25 u, melted the middle of the stack at 5000 K, held it at 3200 K for 4.5 ps, cooled it to 1400 K in 9 ps and then to 100 K, and relaxed it. r²SCAN in our DFT code at 500 eV (PAW, Γ point, dipole correction) then relaxed it for up to 12 steps, towards 0.12 eV/Å. Atoms tagged 0 stayed where the potentials put them, and those tagged 2 moved as one body. The undoped stacks' and crystalline oxides' values were calculated beforehand in our DFT code, with the same PAW files. A threshold shift is the vacuum step of a blank, which is the same stack with a layer of HfO₂, less this stack's.", "check_against_measurements": {"summary": "This method missed its check against measured shifts twice. At first, against the stack with no layer, only three of La, Al, Y, Mg and Sc had the right sign, where four were asked. The blank was brought in after that, and Ti, Ta, Sr and three lanthanides were tried, the last with Y standing in for them in the melt. Differences between layers were then 0.32 V off (root mean square), where 0.25 was allowed and predicting no change gives 0.44. Against the blank, ten of the 11 shifts were too negative, and two of the three measured as positive weren't reproduced. The most negative shift was about twice the largest reported for it, and for the four new elements with negative measured shifts, differences were no better than predicting none. So the check supports a large change's direction, and not its size. Most measured doses are unknown, and two values are inferred from abstracts. The other elements, and the gap, thickness and energy, are unchecked.", "properties": {"threshold shift": {"bar": "missed, with differences between layers 0.32 V off, where 0.25 was allowed and predicting no change gives 0.44, and two of three measured positive shifts not reproduced", "least_change_taken_as_resolved": "0.75 V"}}}, "limits": "There is no silicon channel, gate metal or fixed charge, and the layer was put at the interface by hand. The potentials have no explicit long-range electrostatics. PET-MAD's energies favour large dipoles more than r²SCAN's do, so it probably exaggerates differences between layers. The slab's free faces can set its gap. The melt's height is fixed by an assumed volume for each oxide, which the added thickness mostly repeats.", "zero_of_the_shifts": "The blank only adds HfO₂ to HfO₂, which should shift nothing, yet its vacuum step lies 0.26 ± 0.05 V from that of the stack with no layer, for an unknown cause. So the zero of these shifts is unsure by about that much, and those from the blank were mostly more negative than the measured ones.", "cells": 128, "threshold_shift_V": {"mean": -0.401, "standard_error": 0.072}, "added_thickness_angstrom": {"mean": 3.01, "standard_error": 0.026}, "slab_gap_r2SCAN_plus_HSE06_opening_eV": {"mean": 4.248, "standard_error": 0.044}, "energy_per_cation_from_crystalline_oxide_eV": {"mean": -0.084, "standard_error": 0.033}, "single_cells_shifts_V": [0.03, -0.48, -1.13, 0.09, -1.35, -0.55, -0.46, -0.52, 0.91, -0.98, -1.61, -0.11, -1.0, -0.98, 0.11, 0.04, -0.94, -1.31, 0.0, -0.9, -0.87, -2.03, -0.09, -0.31, -0.9, 0.79, -1.04, -0.74, -0.95, -2.57, 0.83, -0.04, -0.22, -0.31, 0.12, -1.38, -1.13, 0.09, -0.35, 0.11, 1.31, -0.62, -0.36, -1.14, -0.96, 2.07, 0.33, 1.3, -0.23, -1.12, -2.23, -1.72, -1.36, 0.06, -1.76, -0.18, -1.15, -0.97, -1.02, -1.21, -0.75, -0.8, 0.14, -0.19, 0.37, -1.2, -0.29, 0.88, -0.43, -0.29, -0.35, 0.87, 0.42, 0.54, -1.14, -0.98, 0.17, 0.0, -0.72, -1.24, -0.79, -0.15, -0.05, -1.14, -1.13, 0.32, -0.09, 0.66, 0.16, -1.6, 0.13, 0.31, 0.05, 0.5, -0.88, 1.62, -0.49, -1.22, -0.2, -1.46, -0.22, -0.58, 0.07, 0.01, -0.54, 0.4, -0.78, 0.27, -0.51, -0.17, -0.13, -2.16, -0.23, -0.92, -0.27, -0.75, 0.81, -0.37, -0.08, -0.92, 1.12, -1.48, 1.25, -1.29, -0.13, -1.21, 1.15, -0.19], "report": "Means over 128 cells, each ± its standard error. Learned potentials melted, quenched and relaxed them, and r²SCAN relaxed their middles further.\nThreshold shift from the blank: −0.40 ± 0.07 V. Single cells scatter by 0.82 V, with quartiles of −0.98, −0.35 and +0.07 V.\nThat is a dipole of −0.15 ± 0.03 D for each added cation, counted positive where the hafnia's side is positive.\nFrom the stack with no layer, the shift would be −0.14 ± 0.07 V. The check against measurements didn't settle which zero is better.\nFormal ionic charges on the same atoms, with no electronic screening, would give −0.21 ± 0.32 V from the blank.\nIn 4 of the cells, HSE06 at fixed atoms moves the shift by +0.01 ± 0.02 V. That isn't included.\nNo measured shift was compared for W.\nMeasured with Y alone, in other stacks: −0.14 V for 0.1 nm of its oxide, and −0.22 V for 0.7 nm (Zheng et al., IEEE Transactions on Electron Devices, 2022).\nW: effective coordination number 4.5, with W–O bonds of 1.84 Å. Of its oxygens, 13% also bind Si and 47% Hf. Its depths have a standard deviation of 1.4 Å.\nY: effective coordination number 5.3, with Y–O bonds of 2.26 Å. Of its oxygens, 36% also bind Si and 55% Hf. Its depths have a standard deviation of 2.1 Å.\nAgainst the stack with no layer, Si–O–Si bridges change by −1.0 ± 0.2 a cell, and oxygens on just one Si by +2.1 ± 0.3. Against the blank, whose HfO₂ itself opens about two bridges, they change by +1.0 ± 0.2 and −2.0 ± 0.3.\nThickness added to the stack with no layer: +3.01 ± 0.03 Å. The melt was held 3.07 Å taller, by an assumed 42.4 Å³ for each added cation with its oxygen, so this thickness mostly repeats an input.\nGap of the whole slab: 4.25 ± 0.04 eV, against 5.09 in the blank. It is r²SCAN's mean of 3.15 eV, plus the 1.10 eV that HSE06 adds in 4 of the cells.\nIn r²SCAN the highest filled state lies 95% on O, with 35% in the two unmelted outer layers. In r²SCAN the lowest empty state lies 53% on W, 39% on O, with 1% in the two unmelted outer layers. A state's shares are as our DFT code divides it among the atoms, and another division would give other shares.\nEnergy to take in a cation from WO₃ (space group 14, relaxed in r²SCAN in VASP) and Y₂O₃ (space group 206, relaxed in r²SCAN in VASP): −0.08 ± 0.03 eV. It includes what the fast quench leaves in the glass.\nr²SCAN's root mean square force on the melted atoms was 0.19 eV/Å before it relaxed them. The largest force left in a cell has a median of 0.10 eV/Å, and is at most 1.61.", "run_times": ["melt and quench of 2 cells with the learned potential PET-MAD, 64 runs (167 atoms): 2,083 to 6,681 s each on 4 vCPUs (AMD EPYC, Intel Xeon).", "r²SCAN relaxation in our DFT code, 128 runs (167 atoms): 107 to 625 s each on 16 vCPUs (AMD EPYC, Intel Xeon).", "HSE06 single point in our DFT code, 4 runs (167 atoms): 434 to 575 s each on 16 vCPUs (AMD EPYC)."]}